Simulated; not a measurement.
{"formula": "Li8N2Se", "space_group": "I4_1md", "property": "band gap under pressure", "method": {"name": "r²SCAN, from cells of slightly less and more volume with the shape and atoms relaxed, at 0 K", "program": "dft", "known_error": "In our tests of r²SCAN on nine mostly stiff crystals without moments, the gap's dE/d ln V was on average 1.0 eV from the measured one and its dE/dP 7 meV per GPa, though a soft crystal's error per GPa can be many times that."}, "notes": ["The remaining notes are on the crystal's structure and ground state.", "The gap in r²SCAN is typically 20 to 30% too narrow, by our tests."], "structure": {"cell": {"a": 7.02, "c": 9.897}, "sites": [["Li", "4a", 0, 0, 0], ["Li", "4a", 0, 0, 0.4229], ["Li", "8b", 0, 0.1533, 0.1935], ["Li", "16c", 0.1881, 0.2353, 0.5584], ["N", "8b", 0, 0.2685, 0.3841], ["Se", "4a", 0, 0, 0.7349]], "relaxed_in": "r²SCAN", "starting_structure": "a calculated one from the Materials Project"}, "values": {"gap_slope_with_pressure_meV_per_GPa": 69.4, "gap_slope_with_log_volume_eV": -3.66, "least_direct_gap_slope_with_log_volume_eV": -3.66, "hydrostatic_bulk_modulus_GPa": 52.8}, "ground_state": {"method": "r²SCAN", "program": "dft", "energy_above_hull_meV_per_atom": 0, "band_gap_eV": 2.55, "magnetic_order": "none"}, "notes_on_the_results": {"notes": ["With 2% less and more volume (steps of 0.02 in ln V), and the shape and atoms relaxed, the pressure changes by +1.10 and −1.02 GPa, which is a bulk modulus of 52.8 GPa. Each 1% of volume changes a by 0.33% and c by 0.35%.", "The r²SCAN gap changes by +74 meV when squeezed and by −72 meV when stretched, so dE/d ln V is −3.66 eV and dE/dP is 69.4 meV per GPa.", "The gap stays direct, so the least direct gap has nearly the same slope."]}, "run_times": {"this_property": ["r²SCAN relaxation in a fixed cell, 5 runs (22 atoms, 192 k-points): from 10 s (1 step) to 61 s (5 steps) on 16 vCPUs (AMD EPYC), summing to 2.0 min.", "r²SCAN single point with band energies, 2 runs (22 atoms, 75 k-points, bands at 32 k-points): 21 s each on 4 vCPUs (AMD EPYC).", "r²SCAN single point with band energies (22 atoms, 75 k-points, bands at 32 k-points): 8 s on 16 vCPUs (AMD EPYC).", "Together these used 38 vCPU-minutes."]}}